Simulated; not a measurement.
{"series": "Added F atoms in amorphous In–Zn oxide (In:Zn = 5:1)", "what_changes": "the site", "about": "These values are gathered from the members' own records, and the series may have further members that aren't given here. A pair of members is compared in the methods that have both. The methods disagree on it if two put it in opposite orders, each by more than any stated margin, and it's otherwise too close to tell if one is within that margin. Signs are counted likewise. A percentage is null where the mean size is within the margin. Agreement between methods doesn't show that they're right.", "quantities": [{"quantity": "the formation energy at charge −1, in eV", "methods_and_checks": ["Plane-wave PAW DFT in our DFT code, in periodic amorphous cells of about 72 metal atoms that a learned potential quenched and r²SCAN relaxed. r²SCAN found the structures, and the hybrids are single points there. DD-PBE0 has 1/ε∞ of exact exchange, and HISS is a double range-separated hybrid. Each site is an O that was chosen at random, apart from its cell's others. \"HSE06, relaxed\" is no single point, but has each structure converged again in HSE06. At each charge DFT relaxed starting structures about the site. Where a first round of those gave a form of the wanted sort, with an even number of electrons, a learned potential proposed more. The lowest form of that sort was taken, which needn't be the lowest in the cell. Where hops were searched, it then settled, step by step, into any lower minimum that it reaches with its charge kept, either over less than 0.2 eV or, if that minimum is no hop away, by a way no higher than its lowest hop. The film wasn't annealed about it. Only the ion F⁻ was searched, between the film's atoms or in the place of an O that it pushes out. The first starts lay within about 3.5 Å of the chosen O, and were followed wherever they relaxed to. A formation energy has the Fermi level at the same method's conduction edge, counts F from ½F₂ at rest, and has Kumagai and Oba's correction for a charge's images. A site that has no such form, as one that traps nothing, has no value. At 30 sites of ten such defects in three compositions, r²SCAN's search was repeated with up to twice the starts and other random shakes. Of their 55 forms, 51 kept their energy within 0.05 eV. The other four differed by 0.3 to 0.5 eV (20 to 35% of r²SCAN's mean gap), two each way, so a search can miss a lower form. In cells four times as large, relaxed again in r²SCAN at the lower cutoff and with no new search, 55 formation energies moved by 0.13 eV, and 39 levels by 0.12 (root mean squares; both about 9% of that gap). Those of charged added O, of two holes and of two trapped electrons moved by up to 0.5. At the same structures, 16 r²SCAN levels differed in VASP by 0.04 eV, and 47 formation energies by 0.08 (root mean squares; 3 and 6% of that gap). No energy or level of this defect in an amorphous film was compared with a measurement, so those and their trends with composition are unchecked. In crystals, the enthalpies of making ZnF₂ and GaF₃ from their metals' oxides and F₂, with O₂ given off, were compared with measured ones, at 298 K and with r²SCAN's harmonic modes. HSE06's were 2.5% off (0.05 eV for each F; a root mean square), within our bar of 0.2 eV, r²SCAN's and DD-PBE0's 3%, and HISS's 6%. HSE06's gap of amorphous InGaZnO₄ is 21% under measured ones, and DD-PBE0's and HISS's are 8 to 9% over."], "members": [{"member": "cell 1, site 137", "note": "Its own metals are In3.", "r²SCAN": -3.21, "HSE06": -3.13, "DD-PBE0": -3.42, "HISS": -3.87, "HSE06, relaxed": -3.17}, {"member": "cell 1, site 151", "note": "Its own metals are In3.", "r²SCAN": -3.21, "HSE06": -3.13, "DD-PBE0": -3.42, "HISS": -3.87, "HSE06, relaxed": -3.17}, {"member": "cell 2, site 81", "note": "Its own metals are InZn.", "r²SCAN": -2.84, "HSE06": -2.79, "DD-PBE0": -3.08, "HISS": -3.54, "HSE06, relaxed": -2.81}, {"member": "cell 2, site 88", "note": "Its own metals are In3Zn.", "r²SCAN": -3.09, "HSE06": -2.97, "DD-PBE0": -3.26, "HISS": -3.72, "HSE06, relaxed": -2.98}, {"member": "cell 3, site 139", "note": "Its own metals are InZn2.", "r²SCAN": -2.47, "HSE06": -2.38, "DD-PBE0": -2.66, "HISS": -3.03, "HSE06, relaxed": -2.47}, {"member": "cell 3, site 164", "note": "Its own metals are In4. Its defect led to a lower form of the cell.", "r²SCAN": -2.37, "HSE06": -2.23, "DD-PBE0": -2.52, "HISS": -2.86, "HSE06, relaxed": -2.26}, {"member": "cell 4, site 123", "note": "Its own metals are In3.", "r²SCAN": -2.89, "HSE06": -2.92, "DD-PBE0": -3.2, "HISS": -3.8, "HSE06, relaxed": -2.95}, {"member": "cell 4, site 76", "note": "Its own metals are In3.", "r²SCAN": -3.04, "HSE06": -2.96, "DD-PBE0": -3.24, "HISS": -3.63, "HSE06, relaxed": -2.99}, {"member": "cell 5, site 113", "note": "Its own metals are In2. Its defect led to a lower form of the cell.", "r²SCAN": -3.19, "HSE06": -3.09, "DD-PBE0": -3.37, "HISS": -3.76, "HSE06, relaxed": -3.11}, {"member": "cell 5, site 143", "note": "Its own metals are InZn. Its defect led to a lower form of the cell."}, {"member": "cell 6, site 100", "note": "Its own metals are In2. A form of it settled lower while its hops were searched.", "r²SCAN": -2.95, "HSE06": -2.83, "DD-PBE0": -3.12, "HISS": -3.58, "HSE06, relaxed": -2.87}, {"member": "cell 6, site 158", "note": "Its own metals are In2.", "r²SCAN": -2.94, "HSE06": -2.9, "DD-PBE0": -3.18, "HISS": -3.67, "HSE06, relaxed": -2.93}, {"member": "cell 7, site 101", "note": "Its own metals are In3.", "r²SCAN": -2.65, "HSE06": -2.6, "DD-PBE0": -2.89, "HISS": -3.37, "HSE06, relaxed": -2.64}, {"member": "cell 7, site 89", "note": "Its own metals are In3. Its defect led to a lower form of the cell.", "r²SCAN": -2.75, "DD-PBE0": -3.02, "HISS": -3.55, "HSE06, relaxed": -2.75}]}, {"quantity": "the barrier of the lowest hop found at charge −1 (F moves to another place), in eV"}]}